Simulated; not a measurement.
{"material": "amorphous SiO₂/largely crystalline HfO₂ with an oxide layer of Pa, at 3.6×10¹⁴ cations/cm²", "family": "thinner and thicker dipole layers between amorphous silica and largely crystalline hafnia", "design": {"dopant": "Pa", "codopant": null, "share": 50, "cations": 4}, "added_cations_1e14_per_cm2": {"Pa": 3.63}, "method": "Learned potentials made this structure. NEP89 quenched the two films, and PET-MAD relaxed them, and then, with every mass set to 25 u, melted the middle of the stack at 5000 K, held it at 3200 K for 4.5 ps, cooled it to 1400 K in 9 ps and then to 100 K, and relaxed it. r²SCAN at 500 eV (PAW, Γ point, dipole correction) then relaxed it for up to 12 steps, towards 0.12 eV/Å. Atoms tagged 0 stayed where the potentials put them, and those tagged 2 moved as one body. The undoped stacks' and crystalline oxides' values were calculated beforehand in the DFT code, with the same PAW files. A threshold shift is the vacuum step of a blank, which is the same stack with a layer of HfO₂, less this stack's. The blank's layer has as many cations as this one. What HSE06 adds to the blank is taken from a blank with eight. No cell was tested for whether bonds still join the silica to the hafnia.", "check_against_measurements": "At this dose the method failed its check. With La, Al and Y, mean shifts from the blank were 0.165 V off, where predicting no shift gives 0.166, though the three came out in the measured order. From the stack with no layer, which wasn't the check's zero, they were 0.05 V off. The measured values were interpolated or scaled from other doses, and the other elements and quantities are unchecked at this one. No measured shift was compared for Pa.", "limits": "There is no silicon channel, gate metal or fixed charge, and the layer was put at the interface by hand. The potentials have no explicit long-range electrostatics. PET-MAD's energies favour large dipoles more than r²SCAN's do, so it probably exaggerates differences between layers. The slab's free faces can set its gap. The melt's height is fixed by an assumed volume for each oxide, which the added thickness mostly repeats.", "note": "This is one small glass. Its step scatters from glass to glass by 0.6 to 1.2 V, depending on the layer, so only the mean of many is a prediction. A state's shares are as the DFT code divides it among the atoms, and another division would give other shares.", "zero_of_the_shifts": "The blank only adds HfO₂ to HfO₂, which should shift nothing, yet its vacuum step lies 0.21 ± 0.05 V from that of the stack with no layer, for an unknown cause. So the zero of these shifts is unsure by about that much, and those from the blank were mostly more negative than the measured ones.", "threshold_shift_of_all_cells_V": {"mean": -0.233, "standard_error": 0.067, "cells": 126, "mean_from_the_stack_with_no_layer": -0.027}, "r2SCAN": {"vacuum_step_hafnia_less_silica_eV": -1.547, "slab_gap_eV": 3.271, "highest_filled_state_shares": {"O": 0.94, "Si": 0.0, "Hf": 0.05, "Pa": 0.01}, "lowest_empty_state_shares": {"O": 0.12, "Si": 0.0, "Hf": 0.02, "Pa": 0.86}, "threshold_shift_V": 0.005, "largest_force_left_eV_per_angstrom": 0.744, "dopants": {"Pa": {"effective_coordination_number": 5.5, "oxygen_bond_angstrom": 2.167, "share_of_its_oxygens_on_Si": 0.25, "share_of_its_oxygens_on_Hf": 0.7}}, "Si_O_Si_bridges": 43, "oxygens_on_one_Si": 10, "O_O_bonds": 0}, "structure_from_the_learned_potentials": {"cell_angstrom": [10.5, 10.5, 28.0], "elements": "O Si Si Si O O O Si O O O O O O O Si O O Si Si O O Si O O Si O O Si O Si O Si O Si O O O Si O O O O O Si Si O O O Si O O O O Si O O Si O O O O O Si O Si O Si Si Si O O O O O Hf O Hf O O Hf Hf Hf Hf Hf O O O Hf O O O O Hf O Hf O O O O O O O O O O O O O Hf O Hf Hf O Hf Hf O O O O Hf Hf O O O Hf O O Hf O Hf Hf Hf O O O Hf O O O O Hf O O O O O Pa O Pa O O Pa Pa O O O O", "tags": "11101010011010101100010010001110100001111110111101101010100001010011101011112111111121212122222122121222122212212221111121112221112222112212212111111111111111", "positions_angstrom": [[3.151, 9.922, 11.317], [6.666, 9.734, 10.31], [0.375, 9.34, 13.668], [6.634, 8.382, 7.416], [1.333, 2.861, 19.255], [3.826, 2.789, 8.731], [6.571, 8.614, 11.491], [9.465, 2.589, 8.184], [0.504, 2.255, 7.72], [6.132, 6.553, 13.097], [9.653, 7.143, 10.889], [0.215, 10.23, 7.677], [3.696, 1.924, 11.248], [9.564, 5.928, 5.996], [7.935, 0.21, 10.577], [0.152, 10.073, 6.042], [8.726, 3.349, 16.174], [6.859, 2.614, 10.257], [8.408, 1.641, 5.747], [4.251, 2.934, 7.191], [5.741, 6.997, 7.418], [1.389, 9.231, 14.957], [5.97, 5.375, 7.339], [7.142, 5.053, 6.275], [7.175, 4.813, 11.504], [5.689, 0.572, 6.009], [8.088, 7.968, 6.873], [10.138, 7.206, 8.307], [1.838, 5.384, 11.098], [3.422, 4.341, 14.052], [6.343, 4.148, 10.276], [8.391, 1.663, 7.382], [3.618, 3.192, 10.287], [6.766, 9.087, 8.858], [2.854, 0.858, 6.055], [1.548, 0.157, 5.383], [4.211, 0.313, 5.339], [1.302, 0.778, 9.909], [0.294, 7.367, 9.741], [7.031, 4.339, 14.279], [4.79, 4.231, 10.696], [4.411, 8.36, 13.162], [1.387, 6.183, 9.779], [4.683, 4.481, 6.892], [1.602, 10.021, 10.909], [4.374, 0.486, 11.447], [0.111, 3.678, 14.062], [9.366, 2.3, 9.753], [3.076, 2.492, 6.13], [7.29, 4.036, 15.866], [0.103, 7.811, 13.248], [6.43, 4.784, 8.775], [1.072, 8.737, 10.088], [9.149, 4.119, 7.787], [7.259, 5.383, 13.013], [2.651, 0.53, 7.665], [0.837, 10.179, 12.332], [9.586, 7.378, 6.773], [9.504, 0.503, 5.348], [8.792, 3.213, 5.348], [6.974, 1.133, 5.158], [2.207, 3.899, 10.615], [6.045, 9.573, 6.503], [8.185, 1.802, 10.747], [5.433, 1.809, 7.046], [8.686, 4.574, 6.293], [0.616, 5.43, 12.177], [6.022, 8.216, 12.973], [9.999, 6.589, 12.383], [1.196, 0.878, 8.299], [8.649, 2.126, 12.246], [10.424, 8.464, 5.876], [6.374, 3.02, 16.89], [1.363, 1.606, 14.912], [9.908, 0.671, 16.817], [8.337, 6.823, 17.654], [10.091, 1.407, 21.026], [2.979, 4.073, 18.74], [0.712, 3.539, 16.894], [8.246, 0.09, 18.789], [4.709, 1.509, 17.316], [10.2, 4.128, 18.643], [9.98, 9.544, 18.744], [6.503, 9.435, 18.694], [6.591, 5.186, 22.415], [3.138, 8.068, 17.208], [4.842, 9.138, 22.78], [4.914, 2.787, 19.142], [4.842, 7.77, 21.309], [3.275, 2.928, 17.097], [3.087, 3.936, 20.829], [6.591, 6.654, 21.02], [10.094, 3.936, 20.832], [10.09, 5.185, 22.418], [3.089, 1.407, 21.024], [8.144, 1.491, 17.189], [4.838, 3.889, 22.78], [1.344, 9.135, 22.781], [1.665, 6.142, 15.183], [10.09, 6.655, 21.025], [5.003, 5.331, 18.784], [1.343, 3.888, 22.792], [1.34, 1.078, 22.842], [8.341, 1.081, 22.84], [6.577, 7.912, 17.317], [8.337, 6.333, 22.839], [6.598, 3.934, 20.832], [4.842, 1.079, 22.834], [9.948, 5.693, 17.143], [4.841, 2.52, 21.308], [6.598, 9.183, 20.826], [1.359, 0.224, 16.289], [1.34, 7.77, 21.306], [1.34, 6.332, 22.839], [8.342, 7.772, 21.307], [6.112, 0.363, 14.554], [1.277, 5.365, 18.958], [3.213, 0.153, 17.018], [3.043, 6.171, 11.825], [4.795, 8.061, 19.167], [10.091, 10.432, 22.412], [3.091, 9.446, 18.729], [1.25, 10.423, 18.432], [8.299, 5.339, 19.031], [3.093, 6.656, 21.024], [6.593, 10.435, 22.411], [10.093, 9.184, 20.825], [6.482, 0.253, 16.971], [6.605, 4.149, 18.753], [8.326, 8.081, 19.234], [1.34, 2.523, 21.316], [8.343, 2.524, 21.313], [3.09, 10.431, 22.411], [8.346, 3.89, 22.79], [9.894, 8.256, 17.196], [4.701, 1.404, 15.33], [3.09, 5.184, 22.416], [6.594, 1.406, 21.021], [5.316, 0.499, 12.749], [4.843, 6.332, 22.842], [8.344, 9.138, 22.782], [4.783, 6.804, 17.43], [3.09, 9.183, 20.824], [1.318, 8.034, 19.162], [4.743, 6.598, 15.442], [3.06, 5.471, 17.219], [7.71, 1.423, 15.0], [3.56, 6.523, 13.824], [9.659, 10.28, 14.156], [9.699, 1.94, 14.115], [7.006, 5.376, 16.778], [5.331, 0.124, 10.202], [1.991, 3.798, 15.387], [1.285, 6.839, 17.209], [8.723, 6.025, 13.18], [4.821, 0.084, 18.918], [6.717, 8.967, 14.199], [8.354, 2.756, 18.91]]}, "structure_after_r2SCAN": {"cell_angstrom": [10.5, 10.5, 28.0], "elements": "O Si Si Si O O O Si O O O O O O O Si O O Si Si O O Si O O Si O O Si O Si O Si O Si O O O Si O O O O O Si Si O O O Si O O O O Si O O Si O O O O O Si O Si O Si Si Si O O O O O Hf O Hf O O Hf Hf Hf Hf Hf O O O Hf O O O O Hf O Hf O O O O O O O O O O O O O Hf O Hf Hf O Hf Hf O O O O Hf Hf O O O Hf O O Hf O Hf Hf Hf O O O Hf O O O O Hf O O O O O Pa O Pa O O Pa Pa O O O O", "tags": "11101010011010101100010010001110100001111110111101101010100001010011101011112111111121212122222122121222122212212221111121112221112222112212212111111111111111", "positions_angstrom": [[2.985, 9.963, 11.434], [6.607, 9.705, 10.322], [0.344, 9.406, 13.568], [6.634, 8.382, 7.416], [0.782, 2.855, 19.156], [3.826, 2.789, 8.731], [6.572, 8.597, 11.517], [9.465, 2.589, 8.184], [0.504, 2.255, 7.72], [6.189, 6.581, 13.203], [9.621, 7.071, 10.857], [0.215, 10.23, 7.677], [3.651, 1.92, 11.208], [9.564, 5.928, 5.996], [7.852, 0.216, 10.578], [0.152, 10.073, 6.042], [8.463, 3.452, 16.277], [6.841, 2.63, 10.298], [8.408, 1.641, 5.747], [4.251, 2.934, 7.191], [5.741, 6.997, 7.418], [1.601, 9.266, 14.625], [5.97, 5.375, 7.339], [7.142, 5.053, 6.275], [7.186, 4.889, 11.463], [5.689, 0.572, 6.009], [8.088, 7.968, 6.873], [10.138, 7.206, 8.307], [1.918, 5.482, 11.104], [3.117, 4.807, 13.989], [6.345, 4.169, 10.277], [8.391, 1.663, 7.382], [3.624, 3.213, 10.282], [6.766, 9.087, 8.858], [2.854, 0.858, 6.055], [1.548, 0.157, 5.383], [4.211, 0.313, 5.339], [1.275, 0.82, 9.898], [0.279, 7.352, 9.735], [7.03, 4.257, 14.173], [4.798, 4.235, 10.704], [4.38, 8.378, 13.095], [1.389, 6.188, 9.763], [4.683, 4.481, 6.892], [1.477, 10.06, 10.89], [4.275, 0.461, 11.434], [-0.159, 3.79, 14.096], [9.34, 2.291, 9.756], [3.076, 2.492, 6.13], [7.038, 4.125, 15.808], [0.05, 7.871, 13.168], [6.43, 4.784, 8.775], [1.012, 8.742, 10.093], [9.149, 4.119, 7.787], [7.25, 5.406, 12.992], [2.651, 0.53, 7.665], [0.545, 10.278, 12.204], [9.586, 7.378, 6.773], [9.504, 0.503, 5.348], [8.792, 3.213, 5.348], [6.974, 1.133, 5.158], [2.256, 3.972, 10.68], [6.045, 9.573, 6.503], [8.159, 1.792, 10.754], [5.433, 1.809, 7.046], [8.686, 4.574, 6.293], [0.705, 5.526, 12.226], [5.989, 8.19, 12.992], [9.978, 6.585, 12.36], [1.196, 0.878, 8.299], [8.633, 2.063, 12.276], [10.424, 8.464, 5.876], [6.067, 3.11, 16.785], [1.079, 1.791, 15.012], [9.532, 1.038, 16.604], [7.841, 6.91, 17.53], [9.578, 1.499, 20.958], [2.342, 4.043, 18.619], [0.633, 3.996, 16.954], [7.863, 0.139, 18.684], [4.273, 1.596, 17.162], [9.651, 4.193, 18.522], [9.547, 9.503, 18.72], [6.047, 9.535, 18.631], [6.078, 5.278, 22.347], [2.56, 8.239, 17.195], [4.329, 9.23, 22.711], [4.378, 2.929, 19.058], [4.329, 7.862, 21.241], [3.051, 3.167, 16.897], [2.573, 4.027, 20.761], [6.078, 6.746, 20.952], [9.581, 4.027, 20.764], [9.577, 5.276, 22.35], [2.576, 1.498, 20.956], [7.745, 1.574, 17.197], [4.325, 3.98, 22.711], [0.83, 9.226, 22.713], [1.296, 6.234, 15.202], [9.577, 6.746, 20.956], [4.804, 5.599, 18.663], [0.83, 3.98, 22.723], [0.827, 1.169, 22.773], [7.828, 1.173, 22.772], [6.101, 8.056, 17.247], [7.824, 6.424, 22.77], [6.085, 4.025, 20.764], [4.329, 1.171, 22.765], [9.454, 5.777, 17.094], [4.328, 2.612, 21.24], [6.085, 9.275, 20.758], [0.87, 0.163, 16.088], [0.827, 7.861, 21.238], [0.826, 6.423, 22.77], [7.828, 7.863, 21.239], [5.848, 0.352, 14.569], [0.703, 5.452, 19.014], [2.683, 0.383, 16.97], [3.055, 6.397, 11.777], [4.288, 8.228, 19.098], [9.578, 10.523, 22.344], [2.605, 9.622, 18.66], [0.708, 10.449, 18.209], [7.811, 5.394, 18.902], [2.579, 6.747, 20.956], [6.08, 10.526, 22.343], [9.58, 9.276, 20.757], [6.08, 0.342, 16.908], [6.108, 4.217, 18.7], [7.835, 8.132, 19.158], [0.827, 2.614, 21.247], [7.83, 2.616, 21.245], [2.577, 10.523, 22.342], [7.833, 3.981, 22.722], [9.466, 8.319, 17.091], [4.345, 1.388, 15.206], [2.577, 5.275, 22.348], [6.081, 1.497, 20.953], [5.223, 0.507, 12.724], [4.329, 6.423, 22.773], [7.831, 9.23, 22.714], [4.279, 7.008, 17.378], [2.577, 9.275, 20.756], [0.777, 8.146, 19.138], [4.205, 6.951, 15.382], [2.66, 5.669, 17.371], [7.403, 1.504, 14.953], [2.965, 7.008, 13.812], [9.818, 10.296, 14.463], [9.378, 2.078, 14.275], [6.66, 5.523, 16.508], [5.211, 0.008, 10.206], [1.77, 3.971, 15.239], [0.813, 6.816, 17.281], [8.74, 6.006, 13.186], [4.368, 0.214, 18.806], [6.629, 9.023, 14.208], [7.902, 2.807, 18.914]]}, "run_times": ["melt and quench of 2 cells with the learned potential PET-MAD, 64 runs (158 atoms): 2,570 to 5,644 s each on 4 vCPUs (AMD EPYC, Intel Xeon).", "r²SCAN relaxation, 128 runs (158 atoms): 248 to 4,506 s each on 16 vCPUs (AMD EPYC, Intel Xeon).", "HSE06 single point, 4 runs (158 atoms): 393 to 903 s each on 16 vCPUs (AMD EPYC, Intel Xeon)."]}